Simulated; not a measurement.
{"formula": "CoFeAm2O6", "space_group": "P2_1/c", "property": "Bader charges", "method": {"name": "r²SCAN+U (U = 2.3 eV on Co and 2.5 eV on Fe), with Bader's analysis of the density", "program": "our DFT code", "known_error": "In our tests on over 100 crystals, our DFT code's and VASP's mean charges of an element differed by 0.01 e in the median, and by about 0.3 e at most, in perchlorates, where our DFT code's match a calculation with all the electrons."}, "notes": ["A Bader charge is not an oxidation state: in a salt it's usually smaller, and in an alloy it also counts how the atoms share the space.", "Our own script averages the atoms' charges, and gives any maximum of the density on a bond between two like atoms of a non-metal or metalloid to those atoms.", "The values leave out spin–orbit coupling.", "The remaining notes are on the crystal's structure and ground state.", "Nearly all the compounds of Am from which the hull is built are copies of like elements' compounds, so a missing competing phase is likelier than usual.", "A partly filled 5f shell has several states in r²SCAN, and a calculation can end in one that is up to 0.1 eV per atom above the lowest, with another gap and another ranking of the magnetic orders. In our tests against measurement, r²SCAN bound trivalent americium too weakly, by about 0.8 eV for each Am atom, and tetravalent by 0.4. So it can make americium divalent where it really isn't.", "The ground state's moments on americium are the spins alone, without the orbital moments that spin–orbit coupling brings. In trivalent americium, the usual kind, the orbital moment cancels the spin, so americium may really have no moment.", "r²SCAN puts the filled 5f levels of americium too high and the empty ones too low, so the real gap may be much wider than r²SCAN's, as it was by 1.5 to 2 eV in our tests of three dioxides.", "The ground state's two gaps alone don't show whether spin–orbit coupling has inverted the bands.", "With spin–orbit coupling a gap in r²SCAN+U is usually too narrow, unless the bands are inverted, so it needn't be nearer the real one than the gap without.", "r²SCAN+U can choose the wrong magnetic order, or give one to a crystal that really has none."], "values": {"mean_charges_e": {"Co": 1.52, "Fe": 1.87, "Am": 2.1, "O": -1.26}, "mean_basin_volumes_Å3": {"Co": 7.1, "Fe": 7.2, "Am": 16.4, "O": 10.9}}, "structure": {"cell": {"a": 5.376, "b": 5.437, "c": 9.387, "beta": 124.95}, "sites": [["Co", "2a", 0, 0, 0], ["Fe", "2d", 0.5, 0, 0.5], ["Am", "4e", 0.2463, 0.0392, 0.7493], ["O", "4e", 0.1581, 0.2001, 0.4682], ["O", "4e", 0.2647, 0.6909, 0.4654], ["O", "4e", 0.3147, 0.0143, 0.2455]], "relaxed_in": "r²SCAN+U (U = 2.3 eV on Co and 2.5 eV on Fe)", "starting_structure": "a guess, made by putting other elements into another crystal's structure, with its cell estimated from like compounds, by learned potentials and a fit to DFT's volumes"}, "ground_state": {"method": "r²SCAN+U", "program": "our DFT code", "energy_above_hull_meV_per_atom": 82, "magnetic_order": "ferrimagnetic"}, "notes_on_the_results": {"notes": ["The remaining notes are on the crystal's structure and ground state.", "Two compounds that might be among its lowest competing phases, Co₅Am₆O₁₅ (structure by analogy, space group R32, with 26 atoms in its primitive cell) and Co₃Am₄O₁₀ (structure by analogy, space group P2_1/c, with 68 atoms in its primitive cell), went uncalculated, so the energy above the hull may be too low."]}, "run_times": {"this_property": ["Our DFT code, r²SCAN+U single point with Bader charges (20 atoms, 200 k-points, spin-polarised): 2.3 min on 16 vCPUs (Intel Xeon)."]}}